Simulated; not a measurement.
{"formula": "RbBaSbSe4", "space_group": "P2_1/m", "property": "Bader charges", "method": {"name": "r²SCAN+rVV10, with Bader's analysis of the density", "program": "our DFT code", "known_error": "In our tests on over 100 crystals, our DFT code's and VASP's mean charges of an element differed by 0.01 e in the median, and by about 0.3 e at most, in perchlorates, where our DFT code's match a calculation with all the electrons."}, "notes": ["A Bader charge is not an oxidation state: in a salt it's usually smaller, and in an alloy it also counts how the atoms share the space.", "Our own script averages the atoms' charges, and gives any maximum of the density on a bond between two like atoms of a non-metal or metalloid to those atoms.", "The values leave out spin–orbit coupling.", "The remaining notes are on the crystal's structure and ground state.", "The gap in r²SCAN+rVV10 is typically 20 to 30% too narrow, by our tests."], "values": {"mean_charges_e": {"Rb": 0.83, "Ba": 1.48, "Sb": 1.17, "Se": -0.87}, "mean_basin_volumes_Å3": {"Rb": 29.3, "Ba": 28.1, "Sb": 21.5, "Se": 40.6}}, "structure": {"cell": {"a": 7.442, "b": 7.286, "c": 9.354, "beta": 107.61}, "sites": [["Rb", "2e", 0.2286, 0.25, 0.4323], ["Ba", "2e", 0.2639, 0.25, 0.9448], ["Sb", "2e", 0.7045, 0.25, 0.7999], ["Se", "2e", 0.8877, 0.25, 0.0715], ["Se", "2e", 0.9057, 0.25, 0.6335], ["Se", "4f", 0.4878, 0.5161, 0.7531]], "relaxed_in": "r²SCAN+rVV10", "starting_structure": "a calculated one from the Alexandria database"}, "ground_state": {"method": "r²SCAN+rVV10", "program": "our DFT code", "energy_above_hull_meV_per_atom": 13, "magnetic_order": "none"}, "run_times": {"this_property": ["Our DFT code, r²SCAN+rVV10 single point with Bader charges (14 atoms, 90 k-points): 20 s on 16 vCPUs (Intel Xeon)."]}}